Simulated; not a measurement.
{"material": "amorphous Ti₀.₉B₀.₁O₁.₉₅ on 4H-SiC", "family": "amorphous insulators on GaN and silicon carbide", "design": {"channel": "4H-SiC", "host": "Ti", "guest": "B", "share": 0.1, "nitrogen": 0}, "what": "one periodic stack of amorphous Ti₀.₉B₀.₁O₁.₉₅ and 4H-SiC(0001), with two interfaces", "formula": "Ti31B4C120H24O80Si120", "method": "Quenched from the melt with the learned potential PET-MAD, and partly relaxed in r²SCAN with the channel's inner planes held. The barriers use this stack's line-up, HSE06 edges for the channel, and dielectric-dependent PBE0 edges for the vibrating glass. The channel is two mirrored halves, whose backs are capped with hydrogen and face each other across a gap.", "check_against_measurements": {"summary": "Barriers for holes were compared with 18 photoemission values from three groups, mostly of simple oxides on GaN. A change of insulator within one group's values was 0.63 eV off, against 1.03 eV for predicting no change, but among the metal oxides alone it was hardly better than predicting no change. Barriers for electrons failed the same check (1.6 eV off, no better than no change), and oxynitrides, the interface's own dipole and the other properties are unchecked.", "properties": {"barrier for holes": {"bar": "missed, with an error in a change of 0.63 eV, where 0.5 was allowed and predicting no change gives 1.03", "least_change_taken_as_resolved": "0.65 eV"}}, "failed": {"barrier for electrons": "an error in a change of 1.63 eV, against a bar of 0.50 and 1.60 for predicting no change"}}, "known_limit": "Against 12 measured cases on GaN and SiC, ten of this method's conduction edges were within about 0.8 eV, as often high as low. MgO's was about 3 eV too low, and that of an oxide of Al and Ti 1.5 eV too high. So a change in the barrier for electrons between insulators was no better than predicting none.", "caveats": ["By our own rule, a cell is partly crystallised if its cations' strongest Bragg peak is over half a perfect crystal's. Glassy ones have 0.15 to 0.4 of it, and some lie between.", "The hybrid's gaps of these glasses can miss those of real films by about 2 eV either way. Silica's is 9.9 eV against a measured 8.9 (Afanas'ev and Stesmans, 2000), and MgO's barriers on GaN are 2.3 eV for holes and 0.1 for electrons, against a measured 1.2 and 2.8 (Supardan and colleagues, 2019)."], "quench_ps": 14.4, "partly_crystallised": false, "strongest_bragg_peak_of_the_cations": 0.231, "barriers_ev": {"electrons": 0.043, "holes": 1.487}, "r2scan_gap_at_one_k_point_ev": 1.926, "largest_force_left_ev_angstrom": 0.118, "structure_from_learned_potential": {"lattice_angstrom": [[9.228, 5.328, 0.0], [-9.228, 5.328, 0.0], [0.0, 0.0, 45.113]], "sites_fractional": [["Si", 0.0031, 0.5024, 0.6084], ["Si", 0.17, 0.8378, 0.6055], ["Si", 0.9986, 0.0011, 0.6069], ["Si", 0.1696, 0.3374, 0.6082], ["Si", 0.3339, 0.6684, 0.6072], ["Si", 0.3302, 0.1616, 0.6068], ["Si", 0.4976, 0.5017, 0.6075], ["Si", 0.668, 0.8349, 0.6075], ["Si", 0.5029, 0.0002, 0.6072], ["Si", 0.6607, 0.3323, 0.6101], ["Si", 0.8346, 0.6701, 0.6088], ["Si", 0.8378, 0.1722, 0.6085], ["C", 0.1673, 0.669, 0.5935], ["C", 0.3372, 0.0011, 0.5922], ["C", 0.1658, 0.1677, 0.594], ["C", 0.333, 0.5022, 0.593], ["C", 0.5018, 0.8331, 0.5933], ["C", 0.4964, 0.3327, 0.5943], ["C", 0.6677, 0.6678, 0.5941], ["C", 0.8328, 0.0023, 0.5937], ["C", 0.6688, 0.1701, 0.5947], ["C", 0.8323, 0.5004, 0.596], ["C", 0.0004, 0.8348, 0.5933], ["C", 0.0029, 0.3368, 0.5936], ["Si", 0.1666, 0.6667, 0.5516], ["Si", 0.3344, 0.0003, 0.5511], ["Si", 0.1664, 0.1671, 0.5519], ["Si", 0.3331, 0.5003, 0.5516], ["Si", 0.5004, 0.8331, 0.5516], ["Si", 0.4994, 0.333, 0.5521], ["Si", 0.6669, 0.6669, 0.552], ["Si", 0.833, 0.0005, 0.5518], ["Si", 0.6672, 0.1677, 0.5524], ["Si", 0.8328, 0.4998, 0.5528], ["Si", 0.9996, 0.8333, 0.5516], ["Si", 0.0005, 0.334, 0.552], ["C", 0.1667, 0.5, 0.5378], ["C", 0.3333, 0.8333, 0.5378], ["C", 0.1667, 1.0, 0.5378], ["C", 0.3333, 0.3333, 0.5378], ["C", 0.5, 0.6667, 0.5378], ["C", 0.5, 0.1667, 0.5378], ["C", 0.6667, 0.5, 0.5378], ["C", 0.8333, 0.8333, 0.5378], ["C", 0.6667, 1.0, 0.5378], ["C", 0.8333, 0.3333, 0.5378], ["C", 0.0, 0.6667, 0.5378], ["C", 0.0, 0.1667, 0.5378], ["Si", 0.1667, 0.5, 0.4958], ["Si", 0.3333, 0.8333, 0.4958], ["Si", 0.1667, 1.0, 0.4958], ["Si", 0.3333, 0.3333, 0.4958], ["Si", 0.5, 0.6667, 0.4958], ["Si", 0.5, 0.1667, 0.4958], ["Si", 0.6667, 0.5, 0.4958], ["Si", 0.8333, 0.8333, 0.4958], ["Si", 0.6667, 1.0, 0.4958], ["Si", 0.8333, 0.3333, 0.4958], ["Si", 0.0, 0.6667, 0.4958], ["Si", 0.0, 0.1667, 0.4958], ["C", 0.1667, 0.6667, 0.4818], ["C", 0.3333, 0.0, 0.4818], ["C", 0.1667, 0.1667, 0.4818], ["C", 0.3333, 0.5, 0.4818], ["C", 0.5, 0.8333, 0.4818], ["C", 0.5, 0.3333, 0.4818], ["C", 0.6667, 0.6667, 0.4818], ["C", 0.8333, 0.0, 0.4818], ["C", 0.6667, 0.1667, 0.4818], ["C", 0.8333, 0.5, 0.4818], ["C", 0.0, 0.8333, 0.4818], ["C", 0.0, 0.3333, 0.4818], ["Si", 0.1667, 0.6667, 0.44], ["Si", 0.3333, 0.0, 0.44], ["Si", 0.1667, 0.1667, 0.44], ["Si", 0.3333, 0.5, 0.44], ["Si", 0.5, 0.8333, 0.44], ["Si", 0.5, 0.3333, 0.44], ["Si", 0.6667, 0.6667, 0.44], ["Si", 0.8333, 0.0, 0.44], ["Si", 0.6667, 0.1667, 0.44], ["Si", 0.8333, 0.5, 0.44], ["Si", 0.0, 0.8333, 0.44], ["Si", 0.0, 0.3333, 0.44], ["C", 1.0, 0.5, 0.4262], ["C", 0.1667, 0.8333, 0.4262], ["C", 0.0, 0.0, 0.4262], ["C", 0.1667, 0.3333, 0.4262], ["C", 0.3333, 0.6667, 0.4262], ["C", 0.3333, 0.1667, 0.4262], ["C", 0.5, 0.5, 0.4262], ["C", 0.6667, 0.8333, 0.4262], ["C", 0.5, 1.0, 0.4262], ["C", 0.6667, 0.3333, 0.4262], ["C", 0.8333, 0.6667, 0.4262], ["C", 0.8333, 0.1667, 0.4262], ["Si", 1.0, 0.5, 0.3842], ["Si", 0.1667, 0.8333, 0.3842], ["Si", 0.0, 0.0, 0.3842], ["Si", 0.1667, 0.3333, 0.3842], ["Si", 0.3333, 0.6667, 0.3842], ["Si", 0.3333, 0.1667, 0.3842], ["Si", 0.5, 0.5, 0.3842], ["Si", 0.6667, 0.8333, 0.3842], ["Si", 0.5, 1.0, 0.3842], ["Si", 0.6667, 0.3333, 0.3842], ["Si", 0.8333, 0.6667, 0.3842], ["Si", 0.8333, 0.1667, 0.3842], ["C", 0.1667, 0.6667, 0.3702], ["C", 0.3333, 0.0, 0.3702], ["C", 0.1667, 0.1667, 0.3702], ["C", 0.3333, 0.5, 0.3702], ["C", 0.5, 0.8333, 0.3702], ["C", 0.5, 0.3333, 0.3702], ["C", 0.6667, 0.6667, 0.3702], ["C", 0.8333, 0.0, 0.3702], ["C", 0.6667, 0.1667, 0.3702], ["C", 0.8333, 0.5, 0.3702], ["C", 0.0, 0.8333, 0.3702], ["C", 0.0, 0.3333, 0.3702], ["H", 0.1667, 0.6667, 0.3465], ["H", 0.3333, 0.0, 0.3465], ["H", 0.1667, 0.1667, 0.3465], ["H", 0.3333, 0.5, 0.3465], ["H", 0.5, 0.8333, 0.3465], ["H", 0.5, 0.3333, 0.3465], ["H", 0.6667, 0.6667, 0.3465], ["H", 0.8333, 0.0, 0.3465], ["H", 0.6667, 0.1667, 0.3465], ["H", 0.8333, 0.5, 0.3465], ["H", 0.0, 0.8333, 0.3465], ["H", 0.0, 0.3333, 0.3465], ["Si", 0.0003, 0.5016, 0.0011], ["Si", 0.1668, 0.8354, 1.0], ["Si", 0.0004, 0.0017, 0.0003], ["Si", 0.1672, 0.3392, 0.0004], ["Si", 0.3342, 0.6676, 0.0016], ["Si", 0.3324, 0.1711, 0.9983], ["Si", 0.5039, 0.503, 0.0001], ["Si", 0.6624, 0.8318, 0.9993], ["Si", 0.4938, 0.9977, 0.9991], ["Si", 0.67, 0.3347, 0.9993], ["Si", 0.8383, 0.6731, 0.9996], ["Si", 0.8332, 0.1671, 0.0015], ["C", 0.1669, 0.6684, 0.014], ["C", 0.3318, 0.0037, 0.0134], ["C", 0.1667, 0.1707, 0.013], ["C", 0.3359, 0.5014, 0.0145], ["C", 0.499, 0.8353, 0.0141], ["C", 0.5019, 0.3342, 0.0126], ["C", 0.6695, 0.6695, 0.0137], ["C", 0.8315, 0.9989, 0.0131], ["C", 0.6636, 0.165, 0.0133], ["C", 0.8338, 0.5029, 0.0135], ["C", 0.0025, 0.8368, 0.0146], ["C", 0.9996, 0.3347, 0.015], ["Si", 0.1666, 0.6671, 0.056], ["Si", 0.333, 0.0009, 0.0555], ["Si", 0.1669, 0.1673, 0.0555], ["Si", 0.3339, 0.5001, 0.0561], ["Si", 0.5, 0.8339, 0.0559], ["Si", 0.5004, 0.3332, 0.0553], ["Si", 0.6673, 0.6673, 0.0556], ["Si", 0.8328, 0.9993, 0.0556], ["Si", 0.6656, 0.1661, 0.0556], ["Si", 0.8331, 0.5006, 0.0557], ["Si", 0.0005, 0.8339, 0.056], ["Si", 0.0001, 0.3336, 0.0563], ["C", 0.1667, 0.5, 0.0696], ["C", 0.3333, 0.8333, 0.0696], ["C", 0.1667, 1.0, 0.0696], ["C", 0.3333, 0.3333, 0.0696], ["C", 0.5, 0.6667, 0.0696], ["C", 0.5, 0.1667, 0.0696], ["C", 0.6667, 0.5, 0.0696], ["C", 0.8333, 0.8333, 0.0696], ["C", 0.6667, 1.0, 0.0696], ["C", 0.8333, 0.3333, 0.0696], ["C", 0.0, 0.6667, 0.0696], ["C", 0.0, 0.1667, 0.0696], ["Si", 0.1667, 0.5, 0.1116], ["Si", 0.3333, 0.8333, 0.1116], ["Si", 0.1667, 1.0, 0.1116], ["Si", 0.3333, 0.3333, 0.1116], ["Si", 0.5, 0.6667, 0.1116], ["Si", 0.5, 0.1667, 0.1116], ["Si", 0.6667, 0.5, 0.1116], ["Si", 0.8333, 0.8333, 0.1116], ["Si", 0.6667, 1.0, 0.1116], ["Si", 0.8333, 0.3333, 0.1116], ["Si", 0.0, 0.6667, 0.1116], ["Si", 0.0, 0.1667, 0.1116], ["C", 0.1667, 0.6667, 0.1256], ["C", 0.3333, 0.0, 0.1256], ["C", 0.1667, 0.1667, 0.1256], ["C", 0.3333, 0.5, 0.1256], ["C", 0.5, 0.8333, 0.1256], ["C", 0.5, 0.3333, 0.1256], ["C", 0.6667, 0.6667, 0.1256], ["C", 0.8333, 0.0, 0.1256], ["C", 0.6667, 0.1667, 0.1256], ["C", 0.8333, 0.5, 0.1256], ["C", 0.0, 0.8333, 0.1256], ["C", 0.0, 0.3333, 0.1256], ["Si", 0.1667, 0.6667, 0.1674], ["Si", 0.3333, 0.0, 0.1674], ["Si", 0.1667, 0.1667, 0.1674], ["Si", 0.3333, 0.5, 0.1674], ["Si", 0.5, 0.8333, 0.1674], ["Si", 0.5, 0.3333, 0.1674], ["Si", 0.6667, 0.6667, 0.1674], ["Si", 0.8333, 0.0, 0.1674], ["Si", 0.6667, 0.1667, 0.1674], ["Si", 0.8333, 0.5, 0.1674], ["Si", 0.0, 0.8333, 0.1674], ["Si", 0.0, 0.3333, 0.1674], ["C", 1.0, 0.5, 0.1813], ["C", 0.1667, 0.8333, 0.1813], ["C", 0.0, 0.0, 0.1813], ["C", 0.1667, 0.3333, 0.1813], ["C", 0.3333, 0.6667, 0.1813], ["C", 0.3333, 0.1667, 0.1813], ["C", 0.5, 0.5, 0.1813], ["C", 0.6667, 0.8333, 0.1813], ["C", 0.5, 1.0, 0.1813], ["C", 0.6667, 0.3333, 0.1813], ["C", 0.8333, 0.6667, 0.1813], ["C", 0.8333, 0.1667, 0.1813], ["Si", 1.0, 0.5, 0.2232], ["Si", 0.1667, 0.8333, 0.2232], ["Si", 0.0, 0.0, 0.2232], ["Si", 0.1667, 0.3333, 0.2232], ["Si", 0.3333, 0.6667, 0.2232], ["Si", 0.3333, 0.1667, 0.2232], ["Si", 0.5, 0.5, 0.2232], ["Si", 0.6667, 0.8333, 0.2232], ["Si", 0.5, 1.0, 0.2232], ["Si", 0.6667, 0.3333, 0.2232], ["Si", 0.8333, 0.6667, 0.2232], ["Si", 0.8333, 0.1667, 0.2232], ["C", 0.1667, 0.6667, 0.2372], ["C", 0.3333, 0.0, 0.2372], ["C", 0.1667, 0.1667, 0.2372], ["C", 0.3333, 0.5, 0.2372], ["C", 0.5, 0.8333, 0.2372], ["C", 0.5, 0.3333, 0.2372], ["C", 0.6667, 0.6667, 0.2372], ["C", 0.8333, 0.0, 0.2372], ["C", 0.6667, 0.1667, 0.2372], ["C", 0.8333, 0.5, 0.2372], ["C", 0.0, 0.8333, 0.2372], ["C", 0.0, 0.3333, 0.2372], ["H", 0.1667, 0.6667, 0.2609], ["H", 0.3333, 0.0, 0.2609], ["H", 0.1667, 0.1667, 0.2609], ["H", 0.3333, 0.5, 0.2609], ["H", 0.5, 0.8333, 0.2609], ["H", 0.5, 0.3333, 0.2609], ["H", 0.6667, 0.6667, 0.2609], ["H", 0.8333, 0.0, 0.2609], ["H", 0.6667, 0.1667, 0.2609], ["H", 0.8333, 0.5, 0.2609], ["H", 0.0, 0.8333, 0.2609], ["H", 0.0, 0.3333, 0.2609], ["O", 0.0541, 0.4318, 0.8072], ["O", 0.1917, 0.9824, 0.6849], ["O", 0.7028, 0.4304, 0.7039], ["Ti", 0.4329, 0.041, 0.7748], ["B", 0.913, 0.3137, 0.893], ["Ti", 0.0026, 0.8546, 0.9417], ["O", 0.1748, 0.3657, 0.7584], ["O", 0.8688, 0.1201, 0.8103], ["Ti", 0.36, 0.4896, 0.6737], ["O", 0.0229, 0.5107, 0.6446], ["O", 0.6432, 0.1032, 0.8539], ["O", 0.2915, 0.9732, 0.8035], ["Ti", 0.8816, 0.4886, 0.721], ["Ti", 0.9237, 0.519, 0.7859], ["O", 0.3827, 0.1422, 0.8529], ["O", 0.3306, 0.6584, 0.9651], ["O", 0.8958, 0.8657, 0.7039], ["Ti", 0.6363, 0.9866, 0.8844], ["O", 0.85, 0.1036, 0.7507], ["O", 0.3323, 0.186, 0.9623], ["O", 0.7044, 0.8357, 0.8075], ["O", 0.3062, 0.2698, 0.9142], ["O", 0.1686, 0.904, 0.7393], ["O", 0.7741, 0.7267, 0.8636], ["Ti", 0.8466, 0.846, 0.666], ["O", 0.3261, 0.8164, 0.6903], ["O", 0.0016, 0.4906, 0.9644], ["B", 0.2866, 0.1645, 0.9328], ["Ti", 0.9971, 0.2631, 0.7349], ["Ti", 0.8956, 0.2911, 0.8243], ["O", 0.6346, 0.3258, 0.6456], ["O", 0.9866, 0.9891, 0.6435], ["O", 0.6054, 0.9358, 0.6998], ["O", 0.1782, 0.3484, 0.6445], ["O", 0.1685, 0.3642, 0.9642], ["O", 0.8396, 0.1797, 0.965], ["Ti", 0.5287, 0.6542, 0.9389], ["Ti", 0.1593, 0.6423, 0.6741], ["Ti", 0.0023, 0.3073, 0.672], ["O", 0.3712, 0.6083, 0.8006], ["O", 0.6556, 0.5854, 0.8126], ["O", 0.0023, 0.9971, 0.9638], ["Ti", 0.3365, 0.9272, 0.9314], ["O", 0.9206, 0.8634, 0.7749], ["B", 0.7784, 0.7995, 0.892], ["O", 0.9376, 0.3204, 0.8645], ["O", 0.1822, 0.4966, 0.688], ["O", 0.303, 0.6434, 0.7434], ["O", 0.8635, 0.6969, 0.9636], ["O", 0.9122, 0.8356, 0.9083], ["O", 0.5959, 0.7936, 0.7575], ["O", 0.8444, 0.5625, 0.7553], ["Ti", 0.3075, 0.282, 0.7635], ["O", 0.4704, 0.1421, 0.6986], ["O", 0.931, 0.6667, 0.8145], ["O", 0.4255, 0.9302, 0.743], ["Ti", 0.5471, 0.1885, 0.8709], ["O", 0.4883, 0.5066, 0.6433], ["O", 0.7683, 0.9313, 0.8876], ["O", 0.8995, 0.3298, 0.7035], ["O", 0.248, 0.743, 0.9146], ["O", 0.0244, 0.6351, 0.699], ["Ti", 0.6489, 0.5403, 0.852], ["O", 0.2256, 0.0181, 0.923], ["Ti", 0.2892, 0.6939, 0.8761], ["O", 0.1797, 0.8568, 0.642], ["Ti", 0.1394, 0.7965, 0.8165], ["Ti", 0.8396, 0.3194, 0.944], ["O", 0.1285, 0.1282, 0.7441], ["O", 0.8619, 0.1871, 0.6442], ["O", 0.4853, 0.809, 0.8774], ["O", 0.4167, 0.1863, 0.7586], ["Ti", 0.736, 0.0001, 0.7834], ["Ti", 0.2181, 0.1186, 0.8335], ["O", 0.4658, 0.9807, 0.963], ["O", 0.6966, 0.3358, 0.9629], ["O", 0.837, 0.6931, 0.6452], ["O", 0.6611, 0.3841, 0.8681], ["Ti", 0.2085, 0.5404, 0.7766], ["O", 0.7881, 0.3614, 0.8072], ["O", 0.7781, 0.2207, 0.9064], ["O", 0.4652, 0.475, 0.8636], ["O", 0.9807, 0.4326, 0.7524], ["O", 0.6527, 0.6926, 0.9102], ["O", 0.1642, 0.836, 0.9634], ["O", 0.4879, 0.0436, 0.9035], ["O", 0.2082, 0.7595, 0.8496], ["Ti", 0.513, 0.8506, 0.6682], ["O", 0.1775, 0.2237, 0.8592], ["O", 0.3077, 0.1251, 0.6427], ["O", 0.0529, 0.931, 0.8294], ["O", 0.5141, 0.5146, 0.964], ["O", 0.3361, 0.6744, 0.6436], ["Ti", 0.8617, 0.8035, 0.8124], ["O", 0.6748, 0.8399, 0.6451], ["Ti", 0.1889, 0.5121, 0.9407], ["Ti", 0.2942, 0.3835, 0.8816], ["Ti", 0.0211, 0.9381, 0.7388], ["O", 0.6377, 0.8146, 0.9634], ["O", 0.4639, 0.4734, 0.7642], ["Ti", 0.4715, 0.7826, 0.7285], ["O", 0.6006, 0.0527, 0.7886], ["O", 0.265, 0.2343, 0.8017], ["O", 0.5072, 0.9865, 0.6429], ["O", 0.3397, 0.536, 0.918], ["O", 0.4032, 0.3726, 0.6935], ["O", 0.0124, 0.4021, 0.9146], ["O", 0.1391, 0.6785, 0.7866], ["B", 0.2251, 0.9914, 0.6563], ["Ti", 0.5458, 0.3194, 0.6826], ["O", 0.0374, 0.206, 0.6979], ["Ti", 0.5409, 0.6369, 0.7863], ["Ti", 0.3188, 0.9686, 0.7113], ["O", 0.2296, 0.5094, 0.8684], ["O", 0.4708, 0.669, 0.6928]]}, "structure_after_r2scan": {"lattice_angstrom": [[9.228, 5.328, 0.0], [-9.228, 5.328, 0.0], [0.0, 0.0, 45.113]], "sites_fractional": [["Si", 0.0027, 0.4997, 0.6082], ["Si", 0.1691, 0.8354, 0.6056], ["Si", 0.9978, 0.9983, 0.6068], ["Si", 0.17, 0.3349, 0.6077], ["Si", 0.3333, 0.6665, 0.6071], ["Si", 0.3293, 0.1587, 0.6071], ["Si", 0.4976, 0.5002, 0.6069], ["Si", 0.6673, 0.8328, 0.6073], ["Si", 0.5027, 0.9978, 0.6074], ["Si", 0.6601, 0.3297, 0.6099], ["Si", 0.8337, 0.6678, 0.6084], ["Si", 0.8381, 0.1698, 0.6083], ["C", 0.1666, 0.6672, 0.5936], ["C", 0.337, 0.999, 0.5925], ["C", 0.1656, 0.1652, 0.594], ["C", 0.3329, 0.5007, 0.5929], ["C", 0.5012, 0.8313, 0.5933], ["C", 0.4958, 0.3305, 0.5944], ["C", 0.6673, 0.6661, 0.5938], ["C", 0.8325, 0.0002, 0.5937], ["C", 0.6687, 0.1678, 0.5949], ["C", 0.8318, 0.4981, 0.5961], ["C", 0.0001, 0.8327, 0.5933], ["C", 0.0028, 0.3346, 0.5935], ["Si", 0.1666, 0.6665, 0.5517], ["Si", 0.3344, 1.0, 0.5513], ["Si", 0.1663, 0.1665, 0.5519], ["Si", 0.3329, 0.5001, 0.5515], ["Si", 0.5003, 0.8327, 0.5516], ["Si", 0.4989, 0.3324, 0.5522], ["Si", 0.6668, 0.6666, 0.5518], ["Si", 0.8329, 0.0001, 0.5518], ["Si", 0.6672, 0.1672, 0.5524], ["Si", 0.8327, 0.4993, 0.5527], ["Si", 0.9996, 0.8329, 0.5516], ["Si", 0.0005, 0.3336, 0.5519], ["C", 0.1667, 0.5, 0.5378], ["C", 0.3333, 0.8333, 0.5378], ["C", 0.1667, 1.0, 0.5378], ["C", 0.3333, 0.3333, 0.5378], ["C", 0.5, 0.6667, 0.5378], ["C", 0.5, 0.1667, 0.5378], ["C", 0.6667, 0.5, 0.5378], ["C", 0.8333, 0.8333, 0.5378], ["C", 0.6667, 1.0, 0.5378], ["C", 0.8333, 0.3333, 0.5378], ["C", 0.0, 0.6667, 0.5378], ["C", 0.0, 0.1667, 0.5378], ["Si", 0.1667, 0.5, 0.4958], ["Si", 0.3333, 0.8333, 0.4958], ["Si", 0.1667, 1.0, 0.4958], ["Si", 0.3333, 0.3333, 0.4958], ["Si", 0.5, 0.6667, 0.4958], ["Si", 0.5, 0.1667, 0.4958], ["Si", 0.6667, 0.5, 0.4958], ["Si", 0.8333, 0.8333, 0.4958], ["Si", 0.6667, 1.0, 0.4958], ["Si", 0.8333, 0.3333, 0.4958], ["Si", 0.0, 0.6667, 0.4958], ["Si", 0.0, 0.1667, 0.4958], ["C", 0.1667, 0.6667, 0.4818], ["C", 0.3333, 0.0, 0.4818], ["C", 0.1667, 0.1667, 0.4818], ["C", 0.3333, 0.5, 0.4818], ["C", 0.5, 0.8333, 0.4818], ["C", 0.5, 0.3333, 0.4818], ["C", 0.6667, 0.6667, 0.4818], ["C", 0.8333, 0.0, 0.4818], ["C", 0.6667, 0.1667, 0.4818], ["C", 0.8333, 0.5, 0.4818], ["C", 0.0, 0.8333, 0.4818], ["C", 0.0, 0.3333, 0.4818], ["Si", 0.1667, 0.6667, 0.44], ["Si", 0.3333, 0.0, 0.44], ["Si", 0.1667, 0.1667, 0.44], ["Si", 0.3333, 0.5, 0.44], ["Si", 0.5, 0.8333, 0.44], ["Si", 0.5, 0.3333, 0.44], ["Si", 0.6667, 0.6667, 0.44], ["Si", 0.8333, 0.0, 0.44], ["Si", 0.6667, 0.1667, 0.44], ["Si", 0.8333, 0.5, 0.44], ["Si", 0.0, 0.8333, 0.44], ["Si", 0.0, 0.3333, 0.44], ["C", 1.0, 0.5, 0.4262], ["C", 0.1667, 0.8333, 0.4262], ["C", 0.0, 0.0, 0.4262], ["C", 0.1667, 0.3333, 0.4262], ["C", 0.3333, 0.6667, 0.4262], ["C", 0.3333, 0.1667, 0.4262], ["C", 0.5, 0.5, 0.4262], ["C", 0.6667, 0.8333, 0.4262], ["C", 0.5, 1.0, 0.4262], ["C", 0.6667, 0.3333, 0.4262], ["C", 0.8333, 0.6667, 0.4262], ["C", 0.8333, 0.1667, 0.4262], ["Si", 1.0, 0.5, 0.3842], ["Si", 0.1667, 0.8333, 0.3842], ["Si", 0.0, 0.0, 0.3842], ["Si", 0.1667, 0.3333, 0.3842], ["Si", 0.3333, 0.6667, 0.3842], ["Si", 0.3333, 0.1667, 0.3842], ["Si", 0.5, 0.5, 0.3842], ["Si", 0.6667, 0.8333, 0.3842], ["Si", 0.5, 1.0, 0.3842], ["Si", 0.6667, 0.3333, 0.3842], ["Si", 0.8333, 0.6667, 0.3842], ["Si", 0.8333, 0.1667, 0.3842], ["C", 0.1667, 0.6667, 0.3702], ["C", 0.3333, 0.0, 0.3702], ["C", 0.1667, 0.1667, 0.3702], ["C", 0.3333, 0.5, 0.3702], ["C", 0.5, 0.8333, 0.3702], ["C", 0.5, 0.3333, 0.3702], ["C", 0.6667, 0.6667, 0.3702], ["C", 0.8333, 0.0, 0.3702], ["C", 0.6667, 0.1667, 0.3702], ["C", 0.8333, 0.5, 0.3702], ["C", 0.0, 0.8333, 0.3702], ["C", 0.0, 0.3333, 0.3702], ["H", 0.1667, 0.6667, 0.3465], ["H", 0.3333, 0.0, 0.3465], ["H", 0.1667, 0.1667, 0.3465], ["H", 0.3333, 0.5, 0.3465], ["H", 0.5, 0.8333, 0.3465], ["H", 0.5, 0.3333, 0.3465], ["H", 0.6667, 0.6667, 0.3465], ["H", 0.8333, 0.0, 0.3465], ["H", 0.6667, 0.1667, 0.3465], ["H", 0.8333, 0.5, 0.3465], ["H", 0.0, 0.8333, 0.3465], ["H", 0.0, 0.3333, 0.3465], ["Si", 0.9999, 0.5006, 0.001], ["Si", 0.1659, 0.8335, 0.9991], ["Si", 0.9994, 0.9996, 0.9997], ["Si", 0.1665, 0.3373, 0.0], ["Si", 0.3337, 0.6658, 0.0011], ["Si", 0.3325, 0.1688, 0.9988], ["Si", 0.5016, 0.4997, 0.0006], ["Si", 0.6611, 0.8288, 0.999], ["Si", 0.4942, 0.9962, 0.9992], ["Si", 0.6683, 0.3336, 0.9999], ["Si", 0.8341, 0.6682, 0.0007], ["Si", 0.8321, 0.1666, 0.0005], ["C", 0.1669, 0.6676, 0.0136], ["C", 0.331, 0.0011, 0.0131], ["C", 0.1657, 0.1686, 0.0127], ["C", 0.3345, 0.4998, 0.0144], ["C", 0.4987, 0.8335, 0.0139], ["C", 0.5006, 0.3322, 0.0132], ["C", 0.6671, 0.6669, 0.0141], ["C", 0.8307, 0.998, 0.0124], ["C", 0.6633, 0.1639, 0.0132], ["C", 0.8333, 0.5008, 0.014], ["C", 0.0011, 0.8344, 0.0142], ["C", 0.9988, 0.3331, 0.0145], ["Si", 0.1666, 0.6671, 0.0557], ["Si", 0.3326, 0.0001, 0.0553], ["Si", 0.1665, 0.167, 0.0553], ["Si", 0.3335, 0.4998, 0.056], ["Si", 0.4999, 0.8334, 0.0557], ["Si", 0.5002, 0.3328, 0.0555], ["Si", 0.6668, 0.6668, 0.0558], ["Si", 0.8325, 0.9992, 0.0553], ["Si", 0.6655, 0.1657, 0.0555], ["Si", 0.8332, 0.5001, 0.0559], ["Si", 0.0006, 0.8336, 0.0558], ["Si", 0.9999, 0.3332, 0.056], ["C", 0.1667, 0.5, 0.0696], ["C", 0.3333, 0.8333, 0.0696], ["C", 0.1667, 1.0, 0.0696], ["C", 0.3333, 0.3333, 0.0696], ["C", 0.5, 0.6667, 0.0696], ["C", 0.5, 0.1667, 0.0696], ["C", 0.6667, 0.5, 0.0696], ["C", 0.8333, 0.8333, 0.0696], ["C", 0.6667, 1.0, 0.0696], ["C", 0.8333, 0.3333, 0.0696], ["C", 0.0, 0.6667, 0.0696], ["C", 0.0, 0.1667, 0.0696], ["Si", 0.1667, 0.5, 0.1116], ["Si", 0.3333, 0.8333, 0.1116], ["Si", 0.1667, 1.0, 0.1116], ["Si", 0.3333, 0.3333, 0.1116], ["Si", 0.5, 0.6667, 0.1116], ["Si", 0.5, 0.1667, 0.1116], ["Si", 0.6667, 0.5, 0.1116], ["Si", 0.8333, 0.8333, 0.1116], ["Si", 0.6667, 1.0, 0.1116], ["Si", 0.8333, 0.3333, 0.1116], ["Si", 0.0, 0.6667, 0.1116], ["Si", 0.0, 0.1667, 0.1116], ["C", 0.1667, 0.6667, 0.1256], ["C", 0.3333, 0.0, 0.1256], ["C", 0.1667, 0.1667, 0.1256], ["C", 0.3333, 0.5, 0.1256], ["C", 0.5, 0.8333, 0.1256], ["C", 0.5, 0.3333, 0.1256], ["C", 0.6667, 0.6667, 0.1256], ["C", 0.8333, 0.0, 0.1256], ["C", 0.6667, 0.1667, 0.1256], ["C", 0.8333, 0.5, 0.1256], ["C", 0.0, 0.8333, 0.1256], ["C", 0.0, 0.3333, 0.1256], ["Si", 0.1667, 0.6667, 0.1674], ["Si", 0.3333, 0.0, 0.1674], ["Si", 0.1667, 0.1667, 0.1674], ["Si", 0.3333, 0.5, 0.1674], ["Si", 0.5, 0.8333, 0.1674], ["Si", 0.5, 0.3333, 0.1674], ["Si", 0.6667, 0.6667, 0.1674], ["Si", 0.8333, 0.0, 0.1674], ["Si", 0.6667, 0.1667, 0.1674], ["Si", 0.8333, 0.5, 0.1674], ["Si", 0.0, 0.8333, 0.1674], ["Si", 0.0, 0.3333, 0.1674], ["C", 1.0, 0.5, 0.1813], ["C", 0.1667, 0.8333, 0.1813], ["C", 0.0, 0.0, 0.1813], ["C", 0.1667, 0.3333, 0.1813], ["C", 0.3333, 0.6667, 0.1813], ["C", 0.3333, 0.1667, 0.1813], ["C", 0.5, 0.5, 0.1813], ["C", 0.6667, 0.8333, 0.1813], ["C", 0.5, 1.0, 0.1813], ["C", 0.6667, 0.3333, 0.1813], ["C", 0.8333, 0.6667, 0.1813], ["C", 0.8333, 0.1667, 0.1813], ["Si", 1.0, 0.5, 0.2232], ["Si", 0.1667, 0.8333, 0.2232], ["Si", 0.0, 0.0, 0.2232], ["Si", 0.1667, 0.3333, 0.2232], ["Si", 0.3333, 0.6667, 0.2232], ["Si", 0.3333, 0.1667, 0.2232], ["Si", 0.5, 0.5, 0.2232], ["Si", 0.6667, 0.8333, 0.2232], ["Si", 0.5, 1.0, 0.2232], ["Si", 0.6667, 0.3333, 0.2232], ["Si", 0.8333, 0.6667, 0.2232], ["Si", 0.8333, 0.1667, 0.2232], ["C", 0.1667, 0.6667, 0.2372], ["C", 0.3333, 0.0, 0.2372], ["C", 0.1667, 0.1667, 0.2372], ["C", 0.3333, 0.5, 0.2372], ["C", 0.5, 0.8333, 0.2372], ["C", 0.5, 0.3333, 0.2372], ["C", 0.6667, 0.6667, 0.2372], ["C", 0.8333, 0.0, 0.2372], ["C", 0.6667, 0.1667, 0.2372], ["C", 0.8333, 0.5, 0.2372], ["C", 0.0, 0.8333, 0.2372], ["C", 0.0, 0.3333, 0.2372], ["H", 0.1667, 0.6667, 0.2609], ["H", 0.3333, 0.0, 0.2609], ["H", 0.1667, 0.1667, 0.2609], ["H", 0.3333, 0.5, 0.2609], ["H", 0.5, 0.8333, 0.2609], ["H", 0.5, 0.3333, 0.2609], ["H", 0.6667, 0.6667, 0.2609], ["H", 0.8333, 0.0, 0.2609], ["H", 0.6667, 0.1667, 0.2609], ["H", 0.8333, 0.5, 0.2609], ["H", 0.0, 0.8333, 0.2609], ["H", 0.0, 0.3333, 0.2609], ["O", 0.0582, 0.4126, 0.8076], ["O", 0.193, 0.9757, 0.6858], ["O", 0.7035, 0.4092, 0.7045], ["Ti", 0.4424, 0.0197, 0.7754], ["B", 0.9091, 0.3251, 0.8926], ["Ti", 0.9879, 0.8335, 0.9438], ["O", 0.1776, 0.3439, 0.7594], ["O", 0.8788, 0.1034, 0.8094], ["Ti", 0.3616, 0.4783, 0.6731], ["O", 0.0235, 0.5039, 0.6444], ["O", 0.6558, 0.0903, 0.8517], ["O", 0.3066, 0.951, 0.8057], ["Ti", 0.8835, 0.4701, 0.7209], ["Ti", 0.928, 0.4983, 0.7852], ["O", 0.4019, 0.1215, 0.8563], ["O", 0.3313, 0.6568, 0.9646], ["O", 0.8907, 0.8546, 0.7035], ["Ti", 0.6153, 0.9319, 0.8756], ["O", 0.8611, 0.0824, 0.749], ["O", 0.3343, 0.1821, 0.963], ["O", 0.7076, 0.8185, 0.8084], ["O", 0.3123, 0.268, 0.9154], ["O", 0.1527, 0.8755, 0.7388], ["O", 0.7771, 0.7049, 0.8641], ["Ti", 0.8437, 0.8403, 0.6654], ["O", 0.3224, 0.8063, 0.6906], ["O", 0.0013, 0.4937, 0.9642], ["B", 0.3102, 0.1658, 0.933], ["Ti", 0.0051, 0.2465, 0.7342], ["Ti", 0.8994, 0.2715, 0.8244], ["O", 0.6322, 0.3191, 0.6455], ["O", 0.9849, 0.984, 0.6435], ["O", 0.5998, 0.924, 0.7008], ["O", 0.1817, 0.3441, 0.6441], ["O", 0.1683, 0.3631, 0.9638], ["O", 0.8352, 0.1825, 0.9638], ["Ti", 0.5292, 0.6436, 0.9391], ["Ti", 0.1588, 0.6319, 0.6739], ["Ti", 0.0068, 0.2968, 0.6715], ["O", 0.3773, 0.5884, 0.8005], ["O", 0.6611, 0.5701, 0.8116], ["O", 0.0001, 0.9883, 0.9633], ["Ti", 0.355, 0.9132, 0.9299], ["O", 0.9178, 0.8565, 0.7745], ["B", 0.7782, 0.7769, 0.8923], ["O", 0.9332, 0.3042, 0.865], ["O", 0.1838, 0.4869, 0.6878], ["O", 0.3059, 0.6212, 0.7434], ["O", 0.8483, 0.6813, 0.9643], ["O", 0.9152, 0.8198, 0.9083], ["O", 0.601, 0.7727, 0.7568], ["O", 0.8462, 0.5429, 0.7553], ["Ti", 0.3111, 0.2578, 0.764], ["O", 0.4706, 0.1241, 0.6983], ["O", 0.9341, 0.6526, 0.8123], ["O", 0.4151, 0.9035, 0.744], ["Ti", 0.5759, 0.1794, 0.8721], ["O", 0.4886, 0.5073, 0.6427], ["O", 0.7581, 0.9026, 0.887], ["O", 0.9038, 0.313, 0.7034], ["O", 0.2514, 0.7249, 0.9133], ["O", 0.0215, 0.6188, 0.6991], ["Ti", 0.6493, 0.5225, 0.8507], ["O", 0.2879, 0.0349, 0.9206], ["Ti", 0.2792, 0.6585, 0.8752], ["O", 0.1781, 0.8525, 0.6423], ["Ti", 0.1426, 0.7747, 0.8162], ["Ti", 0.8375, 0.329, 0.9443], ["O", 0.1384, 0.1136, 0.7432], ["O", 0.8639, 0.1814, 0.6442], ["O", 0.4691, 0.7605, 0.8647], ["O", 0.4117, 0.1535, 0.7572], ["Ti", 0.7499, 0.9795, 0.7825], ["Ti", 0.2379, 0.0954, 0.8347], ["O", 0.4707, 0.9784, 0.963], ["O", 0.6933, 0.3396, 0.9636], ["O", 0.8343, 0.6886, 0.6449], ["O", 0.6727, 0.3703, 0.8624], ["Ti", 0.2133, 0.5202, 0.7767], ["O", 0.793, 0.3396, 0.806], ["O", 0.7694, 0.2679, 0.905], ["O", 0.4667, 0.4549, 0.8635], ["O", 0.9867, 0.4157, 0.7522], ["O", 0.6541, 0.6717, 0.911], ["O", 0.1596, 0.8325, 0.9621], ["O", 0.5138, 0.9957, 0.9014], ["O", 0.1878, 0.7192, 0.8502], ["Ti", 0.5098, 0.845, 0.6681], ["O", 0.1892, 0.196, 0.8596], ["O", 0.3056, 0.1201, 0.6432], ["O", 0.0647, 0.9138, 0.8286], ["O", 0.5096, 0.5045, 0.9643], ["O", 0.3353, 0.6719, 0.6437], ["Ti", 0.869, 0.7898, 0.812], ["O", 0.6725, 0.836, 0.645], ["Ti", 0.1905, 0.5096, 0.9398], ["Ti", 0.2947, 0.3613, 0.8812], ["Ti", 0.0172, 0.9241, 0.7377], ["O", 0.6372, 0.8055, 0.9631], ["O", 0.4673, 0.4494, 0.7642], ["Ti", 0.474, 0.7642, 0.7283], ["O", 0.6145, 0.0334, 0.7862], ["O", 0.2818, 0.2108, 0.8027], ["O", 0.5069, 0.9821, 0.6433], ["O", 0.3432, 0.5352, 0.9166], ["O", 0.4083, 0.3612, 0.6922], ["O", 0.0138, 0.4003, 0.9144], ["O", 0.1431, 0.6576, 0.7865], ["B", 0.2248, 0.9863, 0.6568], ["Ti", 0.5466, 0.3023, 0.6827], ["O", 0.0484, 0.1963, 0.6971], ["Ti", 0.5444, 0.6163, 0.7853], ["Ti", 0.3151, 0.9562, 0.7126], ["O", 0.218, 0.474, 0.8674], ["O", 0.4709, 0.6588, 0.6926]]}, "definitions": "The barrier for holes is the channel's valence edge less the insulator's, and that for electrons is the insulator's conduction edge less the channel's. By our own rule, the glass's valence edge passes over one filled level for every 20 anions, which in oxides usually puts it 0.2 to 0.7 eV under the highest, and with nitrogen can put it further. Its conduction edge passes over up to as many empty levels that are spread over fewer than ten atoms.", "run_times": ["r²SCAN and HSE06 on the channel's crystal (8 atoms): 8 s on 16 vCPUs (Intel Xeon).", "melt, quench and vibrations of the glass with PET-MAD, 6 runs (106 atoms): 2,119 to 2,227 s each on 4 vCPUs (AMD EPYC).", "r²SCAN relaxation of the glass in the DFT code, 6 runs (106 atoms): 169 to 763 s each on 16 vCPUs (AMD EPYC, Intel Xeon).", "levels of the glass in the DFT code, once with HSE06 and twice with dielectric-dependent PBE0, 6 runs (106 atoms): 281 to 658 s each on 16 vCPUs (AMD EPYC, Intel Xeon).", "melt and quench of the insulator on the channel with PET-MAD, 10 runs (283 atoms): 676 to 2,225 s each on 16 vCPUs (AMD EPYC, Intel Xeon).", "r²SCAN relaxation of the stack in the DFT code, 10 runs (379 atoms): 234 to 877 s each on 16 vCPUs (AMD EPYC, Intel Xeon)."]}